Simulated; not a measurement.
{"formula": "BaLa3", "space_group": "R-3m", "property": "Bader charges", "method": {"name": "r²SCAN, with Bader's analysis of the density", "program": "our DFT code", "known_error": "In our tests on over 100 crystals, our DFT code's and VASP's mean charges of an element differed by 0.01 e in the median, and by about 0.3 e at most, in perchlorates, where our DFT code's match a calculation with all the electrons."}, "notes": ["Sites are numbered by element in the order of the structure's list, and are given only where an element's atoms differ by 0.05 e or more.", "A Bader charge is not an oxidation state: in a salt it's usually smaller, and in an alloy it also counts how the atoms share the space.", "Our own script averages the atoms' charges, and gives any maximum of the density on a bond between two like atoms of a non-metal or metalloid to those atoms."], "caution": "Some of these results are doubtful; see the notes after them.", "structure": {"cell": {"a": 3.886, "c": 39.262}, "sites": [["Ba", "3a", 0, 0, 0], ["La", "3b", 0, 0, 0.5], ["La", "6c", 0, 0, 0.2435]], "relaxed_in": "r²SCAN", "starting_structure": "a calculated one from the Alexandria database"}, "values": {"mean_charges_e": null}, "ground_state": {"method": "r²SCAN", "program": "our DFT code", "energy_above_hull_meV_per_atom": 81, "magnetic_order": "antiferromagnetic"}, "notes_on_the_results": {"notes": ["A run for this analysis departs from the ground state's: the energy differs by over 25 meV per atom. So one of the two isn't converged, or they are in different states. For that reason its figures, which follow, don't count as the crystal's values.", "Bader charges, in e, as each element's mean: Ba +0.33 and La −0.11.", "Where an element's atoms differ, their charges by site are: La1 +0.06 and La2 −0.20.", "The atoms' regions have mean volumes, in Å³, of: Ba 40.9 and La 43.4.", "The remaining notes are on the crystal's structure and ground state.", "Only some starts reach its moments, and DFT often gives such a metal moments that the real one lacks, so this one's may not be real.", "In its magnetic order, a distortion strains the crystal by up to 1.4% and shifts atoms by up to 0.04 Å, which is averaged out in the structure that is given."]}, "run_times": {"this_property": ["Our DFT code, r²SCAN single point with Bader charges, 2 runs (8 atoms, 320 k-points, spin-polarised): 41 to 98 s each on 16 vCPUs."]}}